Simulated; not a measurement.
{"layers_of": "H", "formula": "H", "series": "Only the coverage changes.", "face": "D0₂₃-ZrAl₃(110)", "about": "Part of a network of reactions for the thermal atomic layer deposition of ZrAl3 on itself. The slab was cut from the crystal at rev-vdW-DF2's lattice (a = 4.007, c = 17.296 Å), and is 8.6 Å thick, with its lowest 57% of atoms held and Al outermost. In rev-vdW-DF2 it had the lowest surface energy of 26 endings of 5 low-index faces that aren't polar, each in its smallest cell, at chemical potentials midway between those of the film's equilibria with its two neighbouring solids. In rev-vdW-DF2's tests of this slab with Cl, CO and an adatom, a finer k-mesh than the energies' moved an energy of adsorption by up to 0.03 eV (1.9%), a wider cell (where the site was the same) by 0.01 eV (0.7%), and more held layers by 0.05 eV (3.6%), where the percentages are of those energies' mean size. The film is taken to be this form of the crystal, though it may grow in another, or be amorphous.", "method": "Plane-wave PAW DFT in our DFT code. rev-vdW-DF2 made the structures and vibrations, from starts that learned potentials proposed, and r²SCAN+rVV10, optB88-vdW and RPBE are single points on those structures. optB88-vdW is close kin to rev-vdW-DF2, so their agreement shows little. RPBE has no dispersion, so it binds large fragments too weakly, to the slab and to each other. A star marks what is adsorbed. Energies are electronic, with no zero-point energy unless they say so. PET-MAD ran with D3 dispersion. The slab is Al66Zr18, with its lowest 48 atoms held, in a cell of 1.47 nm² by 25 Å, with a dipole correction. Its k-mesh is 2×2 shifted for structures and 3×3 shifted for energies, which are extrapolated from a Gaussian smearing of 0.2 eV. Each energy had a search for lower electronic states. rev-vdW-DF2's also tested for a magnet, and the other methods have spin only where it found one. Each layer is the lowest that was found with every copy whole and touching the slab, and with no atom of the slab over about 1.8 Å from its site. It has to repeat with the cell, so an order that doesn't fit is missed. Copies may not come within bonding distance, of about 1.25 single bonds, except by metal, Si or B atoms, or as bare P. Nothing here tests a layer against breaking up, or against a compound of the film.", "known_errors": ["Against 9 binding energies of H, O and small molecules on Ru, Rh and Ir, derived from measurements, the mean absolute error was 0.33 eV (29% of the mean size) in rev-vdW-DF2, 0.49 (43%) in r²SCAN+rVV10, 0.33 (29%) in optB88-vdW and 0.29 (25%) in RPBE. In rev-vdW-DF2, all of them were too strong. RPBE's error is mostly that of NH₃ and two alkanes, which it binds too weakly or not at all. In rev-vdW-DF2, 7 differences between them of over 0.2 eV (0.61 on average) were 25% off, and 100% had the right sign. So rev-vdW-DF2 missed our pass mark (0.2 eV and 25%, with differences under 50% off and 85% right in sign). Trends between faces are barely tested. No measured case had a halogen, a precursor or a large ligand, or was on Mo or a compound.", "Against the 7 densest layers seen in vacuum on Ru and Rh, the mean absolute error was 0.10 of a layer (17% of the mean size) in rev-vdW-DF2, 0.14 (23%) in r²SCAN+rVV10, 0.10 (17%) in optB88-vdW and 0.08 (14%) in RPBE. Ours end where one more molecule binds by under 30 kT, partly at assumed temperatures, and Cl's and Br's were 56% and 31% too dense in rev-vdW-DF2, though slow sticking may limit the measured ones. Against 2 measured falls of binding with coverage on Ru, the mean absolute error was 0.18 eV (41% of the mean size) in rev-vdW-DF2, 0.15 (34%) in r²SCAN+rVV10, 0.18 (40%) in optB88-vdW and 0.07 (16%) in RPBE. So rev-vdW-DF2 met our pass mark (20% in the layers, and 0.2 eV and 50% in the falls). No measured case was of a large ligand, or on Mo or a compound.", "For 42 random fragments and faces, a search twice as long from another seed differed by 0.010 eV a copy on average over 216 counts (4% of their mean change with coverage), and 0.24 at worst, where no atom of the slab had moved by over 0.8 Å. Where one had, it was 0.037 eV a copy on average over 69 counts (11% of their mean change with coverage), and 0.23 at worst.", "In 54 random cases with no spin in the narrower cells, VASP's r²SCAN+rVV10 gave the changes in a copy's mean energy with coverage within 0.011 eV of this program's on average (2.4% of their mean size), and 0.05 eV at worst."], "search": "At each count the learned potential PET-MAD began 64 to 128 relaxations, of ordered and random arrangements and of changes to the lowest. Another learned potential also ranked the lowest, with short anneals. DFT relaxed up to 5 of each count, and a lower one may exist.", "reaction": "½ H2(g) → H*", "how_to_read": "A further copy's energy is the mean for those added since the row before. Structures have z from the clean slab's highest atom. Only the last listed copy vibrates, with everything else still, and it needn't be a typical one.", "clean_face_in_rev-vdW-DF2": {"sides_Å": [[12.13, 0.0], [-0.21, 12.12]], "repeats_of_its_smallest_cell": 3, "work_function_eV": 4.21, "highest_atoms_Å": "Zr 9.42 6.63 -1.50; Zr 5.44 2.59 -1.50; Zr 1.26 10.68 -1.50; Zr 10.65 1.44 -1.50; Zr 6.47 9.53 -1.50; Zr 2.50 5.49 -1.50; Al 0.51 3.47 -1.13; Al 8.45 11.56 -1.13; Al 4.48 7.51 -1.12; Al 7.44 4.61 -1.13; Al 3.46 0.57 -1.13; Al 11.41 8.65 -1.13; Al 4.97 5.06 0.00; Al 1.00 1.02 0.00; Al 8.94 9.10 0.00; Al 6.94 7.06 0.00; Al 2.97 3.02 0.00; Al 10.91 11.10 0.00; Al 12.02 6.06 -0.31; Al 8.05 2.02 -0.31; Al 3.87 10.10 -0.31; Al 10.03 4.04 -0.31; Al 5.85 12.12 -0.31; Al 1.88 8.08 -0.31"}, "layers": [{"copies": 1, "per_nm²": 0.7, "each_further_copy_eV": {"rev-vdW-DF2": -0.28, "r²SCAN+rVV10": -0.32, "optB88-vdW": -0.28, "RPBE": -0.18, "range": "0.14 eV, 53% of their mean size (0.04 eV without RPBE)", "signs": "agree"}, "in_rev-vdW-DF2": {"copies_by_their_bonds": {"H to 2 Al": 1}, "bonds_to_the_slab_Å": {"H–Al": "1.80"}, "mean_bader_charge_e": -0.83, "work_function_eV": 4.2, "largest_move_of_a_slab_atom_Å": 0.12, "the_last_copy's_wavenumbers_cm-1": "495 984 1037", "structure_Å": "H 5.96 6.06 1.08"}}, {"copies": 6, "per_nm²": 4.1, "each_further_copy_eV": {"rev-vdW-DF2": -0.26, "r²SCAN+rVV10": -0.31, "optB88-vdW": -0.25, "RPBE": -0.13, "range": "0.18 eV, 76% of their mean size (0.06 eV without RPBE)", "signs": "agree"}, "mean_of_all_copies_eV": {"rev-vdW-DF2": -0.27, "r²SCAN+rVV10": -0.31, "optB88-vdW": -0.25, "RPBE": -0.14}, "in_rev-vdW-DF2": {"copies_by_their_bonds": {"H to 2 Al and 1 Zr": 6}, "bonds_to_the_slab_Å": {"H–Al": "1.92 to 1.93", "H–Zr": "2.05 to 2.06"}, "to_the_nearest_other_copy_Å": "2.23", "mean_bader_charge_e": -0.8, "work_function_eV": 4.01, "largest_move_of_a_slab_atom_Å": 0.22, "the_last_copy's_wavenumbers_cm-1": "569 923 1175", "structure_Å": "H 8.74 7.30 0.38; H 0.58 11.34 0.38; H 4.76 3.26 0.38; H 7.15 8.87 0.38; H 11.33 0.78 0.38; H 3.18 4.82 0.39"}}, {"copies": 9, "per_nm²": 6.1, "each_further_copy_eV": {"rev-vdW-DF2": -0.16, "r²SCAN+rVV10": -0.23, "optB88-vdW": -0.17, "RPBE": -0.08, "range": "0.15 eV, 94% of their mean size (0.07 eV without RPBE)", "signs": "agree"}, "mean_of_all_copies_eV": {"rev-vdW-DF2": -0.23, "r²SCAN+rVV10": -0.28, "optB88-vdW": -0.22, "RPBE": -0.12}, "in_rev-vdW-DF2": {"copies_by_their_bonds": {"H to 2 Al and 1 Zr": 4, "H to 2 Al": 2, "H to 1 Al and 1 Zr": 2, "H to 1 Al": 1}, "bonds_to_the_slab_Å": {"H–Al": "1.61 to 1.97", "H–Zr": "2.03 to 2.06"}, "to_the_nearest_other_copy_Å": "2.24 to 3.07", "mean_bader_charge_e": -0.8, "work_function_eV": 4.14, "largest_move_of_a_slab_atom_Å": 0.26, "the_last_copy_is_bonded": "H to 2 Al and 1 Zr", "the_last_copy's_wavenumbers_cm-1": "480 949 1176", "structure_Å": "H 2.93 2.98 1.84; H 5.97 6.08 1.12; H 9.94 10.12 1.12; H 8.75 7.29 0.41; H 0.55 11.30 0.37; H 4.95 3.38 0.38; H 11.29 0.75 0.37; H 3.29 5.01 0.38; H 7.14 8.87 0.41"}}, {"copies": 12, "per_nm²": 8.2, "each_further_copy_eV": {"rev-vdW-DF2": -0.12, "r²SCAN+rVV10": -0.14, "optB88-vdW": -0.17, "RPBE": -0.01, "range": "0.16 eV, 145% of their mean size (0.05 eV without RPBE)", "signs": "too near zero to tell"}, "mean_of_all_copies_eV": {"rev-vdW-DF2": -0.2, "r²SCAN+rVV10": -0.25, "optB88-vdW": -0.21, "RPBE": -0.09}, "in_rev-vdW-DF2": {"copies_by_their_bonds": {"H to 2 Al and 1 Zr": 5, "H to 1 Al": 4, "H to 1 Al and 1 Zr": 2, "H to 2 Al": 1}, "bonds_to_the_slab_Å": {"H–Al": "1.59 to 2.00", "H–Zr": "2.01 to 2.04"}, "to_the_nearest_other_copy_Å": "2.28 to 2.94", "mean_bader_charge_e": -0.76, "work_function_eV": 4.71, "largest_move_of_a_slab_atom_Å": 0.4, "the_last_copy_is_bonded": "H to 2 Al and 1 Zr", "the_last_copy's_wavenumbers_cm-1": "666 1065 1234", "structure_Å": "H 2.89 2.95 1.79; H 5.93 6.10 1.07; H 10.87 11.03 1.77; H 9.00 9.14 1.78; H 0.73 11.44 0.31; H 4.96 3.40 0.37; H 11.42 0.90 0.30; H 3.25 5.04 0.37; H 6.97 8.75 0.35; H 2.34 9.83 0.10; H 2.27 -4.07 1.63; H 8.63 7.12 0.35"}}, {"copies": 15, "per_nm²": 10.2, "each_further_copy_eV": {"rev-vdW-DF2": 0.16, "r²SCAN+rVV10": 0.14, "optB88-vdW": 0.15, "RPBE": 0.29, "range": "0.15 eV, 81% of their mean size (0.02 eV without RPBE)", "signs": "agree"}, "mean_of_all_copies_eV": {"rev-vdW-DF2": -0.13, "r²SCAN+rVV10": -0.17, "optB88-vdW": -0.14, "RPBE": -0.01}, "in_rev-vdW-DF2": {"copies_by_their_bonds": {"H to 2 Al and 1 Zr": 5, "H to 1 Al and 1 Zr": 4, "H to 1 Al": 4, "H to 2 Al": 2}, "bonds_to_the_slab_Å": {"H–Al": "1.59 to 2.00", "H–Zr": "1.97 to 2.08"}, "to_the_nearest_other_copy_Å": "2.23 to 3.43", "copies_under_a_slab_atom": 1, "mean_bader_charge_e": -0.77, "work_function_eV": 4.68, "largest_move_of_a_slab_atom_Å": 0.61, "the_last_copy_is_bonded": "H to 2 Al and 1 Zr", "the_last_copy's_wavenumbers_cm-1": "636 1076 1133", "structure_Å": "H 3.32 5.05 0.38; H 2.88 2.98 1.79; H 5.99 6.08 1.08; H 4.94 3.33 0.37; H 0.72 11.43 0.30; H 8.62 7.20 0.39; H 10.86 11.04 1.79; H 3.04 9.00 0.98; H 9.59 2.42 -0.06; H 11.40 0.93 0.32; H 7.14 8.88 0.34; H 10.39 4.03 1.76; H 7.97 2.21 1.65; H 10.61 6.08 0.32; H 8.87 4.87 -0.34"}}, {"copies": 18, "per_nm²": 12.2, "each_further_copy_eV": {"rev-vdW-DF2": -0.06, "r²SCAN+rVV10": -0.07, "optB88-vdW": -0.08, "RPBE": 0.06, "range": "0.14 eV, of values near zero (0.02 eV without RPBE)", "signs": "differ, but only by RPBE's"}, "mean_of_all_copies_eV": {"rev-vdW-DF2": -0.12, "r²SCAN+rVV10": -0.15, "optB88-vdW": -0.13, "RPBE": 0.0}, "in_rev-vdW-DF2": {"copies_by_their_bonds": {"H to 2 Al and 1 Zr": 6, "H to 1 Al": 5, "H to 1 Al and 1 Zr": 4, "H to 2 Al": 3}, "bonds_to_the_slab_Å": {"H–Al": "1.59 to 2.01", "H–Zr": "2.02 to 2.07"}, "to_the_nearest_other_copy_Å": "2.28 to 3.56", "copies_under_a_slab_atom": 1, "mean_bader_charge_e": -0.76, "work_function_eV": 4.88, "largest_move_of_a_slab_atom_Å": 0.61, "the_last_copy_is_bonded": "H to 2 Al and 1 Zr", "the_last_copy's_wavenumbers_cm-1": "599 1004 1181", "structure_Å": "H 8.94 7.40 0.36; H 9.02 3.44 1.09; H 12.03 6.16 1.64; H 6.91 7.04 1.80; H 7.53 0.92 1.09; H 7.32 9.12 0.40; H 5.02 1.09 -0.09; H 4.90 3.43 0.31; H 11.12 0.73 0.32; H 9.95 10.14 1.06; H 3.22 5.00 0.28; H 5.54 10.70 0.09; H 2.93 2.95 1.72; H 0.47 11.11 0.38; H 0.84 13.16 1.75; H 3.92 10.00 1.79; H 7.09 3.18 -0.29; H 2.93 11.32 -0.32"}}, {"copies": 21, "per_nm²": 14.3, "each_further_copy_eV": {"rev-vdW-DF2": 0.14, "r²SCAN+rVV10": 0.14, "optB88-vdW": 0.14, "RPBE": 0.31, "range": "0.17 eV, 93% of their mean size (0.00 eV without RPBE)", "signs": "agree"}, "mean_of_all_copies_eV": {"rev-vdW-DF2": -0.08, "r²SCAN+rVV10": -0.11, "optB88-vdW": -0.09, "RPBE": 0.04}, "in_rev-vdW-DF2": {"copies_by_their_bonds": {"H to 2 Al and 1 Zr": 10, "H to 1 Al": 5, "H to 2 Al": 4, "H to 1 Al and 1 Zr": 2}, "bonds_to_the_slab_Å": {"H–Al": "1.59 to 1.93", "H–Zr": "1.96 to 2.13"}, "to_the_nearest_other_copy_Å": "2.01 to 2.57", "mean_bader_charge_e": -0.76, "work_function_eV": 4.84, "largest_move_of_a_slab_atom_Å": 0.54, "the_last_copy_is_bonded": "H to 2 Al", "the_last_copy's_wavenumbers_cm-1": "632 845 1137", "structure_Å": "H 6.49 1.47 0.18; H 9.39 5.40 0.20; H 4.87 3.33 0.31; H 11.52 4.85 1.11; H 11.04 7.23 -0.29; H 6.90 6.89 1.77; H 3.32 5.01 0.27; H 6.69 10.93 0.11; H 11.12 12.97 0.29; H 8.79 7.32 0.24; H 2.90 3.07 1.74; H 4.34 11.25 1.11; H 13.36 1.11 1.70; H 7.05 8.79 0.25; H 0.66 7.40 1.13; H 9.00 9.26 1.69; H 4.81 8.92 -0.30; H 10.86 11.02 1.75; H 3.10 7.14 -0.36; H 0.68 11.24 0.27; H 2.98 8.81 1.15"}}, {"copies": 24, "per_nm²": 16.3, "each_further_copy_eV": {"rev-vdW-DF2": 0.02, "r²SCAN+rVV10": 0.01, "optB88-vdW": 0.0, "RPBE": 0.17, "range": "0.17 eV, of values near zero (0.02 eV without RPBE)", "signs": "too near zero to tell"}, "mean_of_all_copies_eV": {"rev-vdW-DF2": -0.07, "r²SCAN+rVV10": -0.1, "optB88-vdW": -0.08, "RPBE": 0.06}, "in_rev-vdW-DF2": {"copies_by_their_bonds": {"H to 2 Al and 1 Zr": 11, "H to 1 Al": 6, "H to 2 Al": 4, "H to 1 Al and 1 Zr": 3}, "bonds_to_the_slab_Å": {"H–Al": "1.59 to 1.97", "H–Zr": "1.96 to 2.07"}, "to_the_nearest_other_copy_Å": "1.97 to 2.61", "copies_under_a_slab_atom": 2, "mean_bader_charge_e": -0.76, "work_function_eV": 4.98, "largest_move_of_a_slab_atom_Å": 0.64, "the_last_copy_is_bonded": "H to 2 Al", "the_last_copy's_wavenumbers_cm-1": "619 835 1182", "structure_Å": "H 7.20 3.16 -0.35; H 9.07 5.04 -0.11; H 4.97 3.35 0.30; H 9.70 2.52 0.06; H 8.15 1.79 1.77; H 11.37 5.04 1.12; H 11.13 5.45 -1.24; H 6.93 6.91 1.79; H 3.33 4.96 0.28; H 6.46 10.64 0.21; H 11.12 12.96 0.28; H 8.83 7.23 0.26; H 2.95 3.01 1.70; H 4.43 11.41 1.08; H 13.34 1.12 1.70; H 7.11 8.78 0.23; H 0.81 7.61 1.26; H 9.03 9.22 1.68; H 4.82 8.91 -0.34; H 10.87 10.98 1.71; H 3.03 7.20 -0.28; H 0.70 11.24 0.25; H 1.15 5.35 0.00; H 3.13 9.03 1.17"}}, {"copies": 30, "per_nm²": 20.4, "each_further_copy_eV": {"rev-vdW-DF2": -0.04, "r²SCAN+rVV10": -0.11, "optB88-vdW": -0.06, "RPBE": 0.09, "range": "0.20 eV, of values near zero (0.07 eV without RPBE)", "signs": "differ, but only by RPBE's"}, "mean_of_all_copies_eV": {"rev-vdW-DF2": -0.06, "r²SCAN+rVV10": -0.1, "optB88-vdW": -0.08, "RPBE": 0.06}, "in_rev-vdW-DF2": {"copies_by_their_bonds": {"H to 2 Al and 1 Zr": 11, "H to 1 Al": 7, "H to 1 Al and 1 Zr": 6, "H to 2 Al": 5, "H to 3 Al": 1}, "bonds_to_the_slab_Å": {"H–Al": "1.58 to 2.01", "H–Zr": "1.91 to 2.05"}, "to_the_nearest_other_copy_Å": "1.88 to 2.68", "copies_under_a_slab_atom": 4, "mean_bader_charge_e": -0.76, "work_function_eV": 4.89, "largest_move_of_a_slab_atom_Å": 0.79, "the_last_copy_is_bonded": "H to 1 Al", "the_last_copy's_wavenumbers_cm-1": "449 599 1794", "structure_Å": "H 2.75 4.57 0.48; H 4.48 2.84 0.49; H 9.79 9.97 1.07; H 9.96 -0.16 -0.20; H -0.32 9.98 -0.18; H 1.79 6.38 0.15; H 8.35 3.67 0.10; H 10.19 5.78 0.11; H 11.61 1.26 0.45; H 12.07 5.94 1.58; H 3.57 8.69 0.64; H 6.18 4.20 -0.21; H 4.63 4.72 2.25; H 1.97 2.07 1.13; H 4.29 -0.64 0.95; H 11.53 -0.58 2.29; H 1.96 10.09 0.26; H 6.15 6.26 1.07; H 1.01 11.71 0.46; H 5.55 8.03 -0.40; H 5.60 10.16 0.18; H 10.30 3.94 1.63; H 6.23 1.86 0.22; H 8.86 7.34 0.35; H 9.88 2.12 0.16; H 7.31 8.95 0.35; H 6.33 12.07 1.60; H 8.15 1.77 1.72; H 4.10 6.30 -0.22; H 1.35 8.22 1.67"}}, {"copies": 35, "per_nm²": 23.8, "mean_of_all_copies_eV": {"rev-vdW-DF2": -0.02, "r²SCAN+rVV10": -0.05, "optB88-vdW": -0.03, "RPBE": 0.12}, "in_rev-vdW-DF2": {"copies_by_their_bonds": {"H to 2 Al and 1 Zr": 15, "H to 1 Al and 1 Zr": 7, "H to 1 Al": 7, "H to 2 Al": 5, "H to 3 Al": 1}, "bonds_to_the_slab_Å": {"H–Al": "1.58 to 2.02", "H–Zr": "1.93 to 2.07"}, "to_the_nearest_other_copy_Å": "1.85 to 2.46", "copies_under_a_slab_atom": 7, "mean_bader_charge_e": -0.75, "work_function_eV": 4.89, "largest_move_of_a_slab_atom_Å": 0.83, "the_last_copy_is_bonded": "H to 1 Al and 1 Zr", "the_last_copy's_wavenumbers_cm-1": "580 925 1436", "structure_Å": "H 7.54 0.70 1.04; H 4.98 0.89 -0.17; H 6.50 2.63 0.33; H 9.64 1.42 0.27; H 5.94 10.62 0.33; H 4.74 3.18 0.24; H 4.07 10.71 1.84; H 8.75 3.41 1.18; H 11.46 0.92 0.22; H 6.99 8.76 0.21; H 11.26 3.13 -0.33; H 4.78 8.72 -0.18; H 2.79 11.33 -0.24; H 5.05 5.11 1.67; H 9.33 5.77 0.41; H 2.80 3.05 1.71; H 3.21 4.84 0.16; H 8.73 9.48 1.80; H 10.71 11.25 1.76; H 11.01 5.27 -1.04; H 10.57 9.46 0.15; H 2.68 9.14 -0.95; H 2.78 8.67 1.40; H 11.24 4.80 1.29; H 7.04 6.86 1.66; H 8.85 7.57 0.14; H 0.56 11.25 0.24; H 1.22 0.98 1.70; H 3.14 6.92 -0.17; H 1.08 4.78 -0.11; H 0.59 9.11 -0.16; H 11.01 7.33 -0.18; H 0.96 6.89 -1.03; H 0.69 7.12 1.35; H 4.55 10.52 -1.39"}}], "denser_layers": "The search stopped at our limit of 24 copies a nm². The last rows may lie past any real saturation.", "unevenness": "In rev-vdW-DF2 these counts lie above patches of a thinner and a denser layer: 15 (0.38 eV a cell), 21 (0.45 eV a cell), 24 (0.43 eV a cell). Either the copies gather into islands, or the denser layer rebuilds the face, or the cell or the search missed a lower arrangement.", "whether_the_methods_agree_on_further_copies": {"margin_eV": 0.05, "on_each_member's_sign": {"agree": 5, "disagree": 2, "too_close_to_tell": 2}, "on_each_pair's_order": {"agree": 30, "disagree": 0, "too_close_to_tell": 6}}, "doubts": ["Some of these results are doubtful; see the notes after them."], "notes_on_the_results": {"doubts": ["With 35 in the cell, atoms of the slab move by up to 0.8 Å, which the listed structures don't show. So those energies include a lifting of atoms or a rebuilding of the face, which wasn't searched for itself. They can lie several eV a cell above the lowest, so no further copy's energy is listed between such a row and the next."]}, "run_times": ["a search for a fragment's layers with the learned potential PET-MAD (119 atoms): 2,748 s on 16 vCPUs (AMD EPYC).", "anneals by molecular dynamics, and relaxations with a learned potential, and not DFT, 10 runs (85 to 119 atoms): 89 to 148 s each on one shared H100.", "relaxations with a learned potential, and not DFT, 10 runs (85 to 119 atoms): 1 to 3 s each on one shared H100.", "rev-vdW-DF2 relaxation of a slab in our DFT code, 43 runs (84 to 119 atoms): 34 to 202 s each on 16 vCPUs (AMD EPYC, Intel Xeon).", "rev-vdW-DF2 single point on a slab in our DFT code, with a search for lower electronic states, 12 runs (84 to 119 atoms): 63 to 544 s each on 16 vCPUs (AMD EPYC, Intel Xeon).", "r²SCAN+rVV10 single point on a slab in our DFT code, with a search for lower electronic states, 11 runs (84 to 119 atoms): 94 to 250 s each on 16 vCPUs (AMD EPYC, Intel Xeon).", "optB88-vdW single point on a slab in our DFT code, with a search for lower electronic states, 11 runs (84 to 119 atoms): 36 to 131 s each on 16 vCPUs (AMD EPYC, Intel Xeon).", "RPBE single point on a slab in our DFT code, with a search for lower electronic states, 11 runs (84 to 119 atoms): 29 to 104 s each on 16 vCPUs (AMD EPYC, Intel Xeon).", "rev-vdW-DF2 force constants of an adsorbate by finite differences in our DFT code, 10 runs (85 to 119 atoms): 69 to 235 s each on 16 vCPUs (AMD EPYC, Intel Xeon)."]}